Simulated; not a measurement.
{"formula": "Rb2PbCr2O8", "space_group": "R-3m", "property": "large polarons", "method": {"name": "r²SCAN, by Fröhlich's model and Feynman's solution of it, from the band masses, the Born charges and the vibrations at Γ", "program": "dft", "known_error": "In our tests on six simple semiconductors and halides, the electrons' coupling lay within 20% of the value that follows from measurements in five (listed by Devreese, arXiv:cond-mat/0004497) and was half of it in CuCl (whose measured phonon we took from memory), and holes, edges of d or f bands and compounds of Pb, Bi or Po weren't tested."}, "notes": ["Spin–orbit coupling is left out. Where an edge is made of the levels of Pb, other than s levels, it can change that carrier's mass severalfold, and the other values change with the mass.", "Masses are in electron masses, at the polar phonons' energy from each band edge, and α is the Fröhlich coupling. The model leaves out short-range forces, which can trap a carrier whatever its α.", "Here k is in the reciprocal vectors of the cell that is given.", "The remaining notes are on the crystal's structure and ground state.", "In a chromate or an alkali metal's vanadate, the gap in r²SCAN can be too wide, as four were by 15 to 23% in our tests.", "With spin–orbit coupling a gap in r²SCAN is usually too narrow, so it needn't be nearer the real one than the gap without."], "caution": "Some of these results are doubtful; see the notes after them.", "structure": {"cell": {"a": 5.766, "c": 21.778}, "sites": [["Rb", "6c", 0, 0, 0.1979], ["Pb", "3a", 0, 0, 0], ["Cr", "6c", 0, 0, 0.3969], ["O", "6c", 0, 0, 0.3228], ["O", "18h", 0.1566, 0.8434, 0.5786]], "relaxed_in": "r²SCAN", "starting_structure": "a calculated one from the Materials Cloud three-dimensional crystals database, as copied in the data set Massive Atomic Diversity"}, "values": {"electron_frohlich_coupling": null, "electron_polaron_binding_meV": null, "electron_polaron_mass_m_e": null, "hole_frohlich_coupling": null, "hole_polaron_binding_meV": null, "hole_polaron_mass_m_e": null, "mean_longitudinal_polar_phonon_meV": null}, "ground_state": {"method": "r²SCAN", "program": "dft", "energy_above_hull_meV_per_atom": 0, "magnetic_order": "none"}, "notes_on_the_results": {"notes": ["A vibration at Γ is imaginary, at 39i cm⁻¹, so the crystal would distort. That vibration's kinetic energy is 65% O and 28% Pb.", "ε∞ is 3.59. What follows is for the undistorted crystal, and leaves out any vibration that stays imaginary with the long wave's own field. By the others, 1/ε∞ − 1/ε₀, as a mean over directions, is 0.198. The longitudinal polar modes that screen most lie between 22 and 118 meV. One mean stands for them only roughly. Of all this, only ε∞ counts as a value.", "Electrons, at the zone-boundary point k = (0, 0, 1.5): the conductivity mass is 1.8, and α uses ⟨√m⟩² = 2.4, over 2 bands. Summed over the polar modes, α is 6.98, and with a mean phonon of 31 meV the length √(ħ/2mω) is 7.2 Å. The polaron is bound by 247 meV, and its mass is 180. With the band's anisotropy, the coupling is taken to add to the polaron's mass as α = 9.84 would in a round band. The bands' mixing, which is left out, would make the polaron heavier. By direction and band, the masses run from about 0.94 to 43 or more, so one mass stands for them only roughly. The polaron's binding and mass are unsure, since so strongly coupled a carrier may well trap itself and hop, which a large polaron's model doesn't describe. None of these numbers for the electrons counts as a value, since the crystal would distort.", "Holes, at a point near k = (0.31, 0.39, 0.36): the conductivity mass is 5.0, and α uses ⟨√m⟩² = 6.6. Summed over the polar modes, α is 11.42, and with a mean phonon of 31 meV the length √(ħ/2mω) is 4.3 Å. The polaron is bound by 518 meV, and its mass is 2600. With the band's anisotropy, the coupling is taken to add to the polaron's mass as α = 13.70 would in a round band. By direction and band, the masses run from about 3.0 to 37 or more, so one mass stands for them only roughly. The polaron's binding and mass are unsure, since so strongly coupled a carrier may well trap itself and hop, which a large polaron's model doesn't describe. None of these numbers for the holes counts as a value, since the crystal would distort."]}, "run_times": {"this_property": ["r²SCAN DFPT Γ-point phonons, permittivity and Born charges with their ground state (13 atoms, 108 k-points, further k-points of its own for the field's response): 32 s on 16 vCPUs (AMD EPYC).", "r²SCAN single point with band energies, 2 runs (13 atoms, 50 k-points): 7 s (bands at 1 k-point) and 14 s (bands at 56 k-points) on 4 vCPUs (AMD EPYC).", "r²SCAN single point with band energies (13 atoms, 50 k-points, bands at 393 k-points): 13 s on 16 vCPUs (AMD EPYC).", "Together these used 13 vCPU-minutes."]}}